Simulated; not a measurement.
{"formula": "ZrNiZn2", "space_group": "F-43m", "property": "relaxed structure and formation energy", "method": {"name": "r²SCAN", "program": "dft", "known_error": "On alloys and other crystals with few anions or none in our tests, it missed measured formation enthalpies by 0.05 eV per atom and volumes by 1.5% on average. Its competing phases and elements may have used any of our builds. Put on one zero, their energies agreed within 0.13 meV per atom in nine of ten, but about one magnetic run in fifty ended in another state."}, "notes": ["A learned potential took the relaxation's first steps, and DFT finished it. No distortion of lower symmetry was looked for, except any that an order of spins or orbitals brings, so the crystal may be unstable against one.", "The hull is built from a list of measured and predicted phases of these elements, in the same method. Most of those were relaxed by a learned potential and then loosely by DFT, which in a few left the potential's cell as it was.", "In our tests the cohesive energies of 22 transition metals missed by 0.4 eV per atom on average, and a compound carries its elements' errors in proportion.", "The states at the Fermi level are averaged over about 0.1 eV.", "A label such as Zn1 counts that element's sites, in the structure's order.", "The formation energy is relative to ω-Zr (lower in r²SCAN than its usual form), ferromagnetic fcc Ni and hcp Zn."], "values": {"formation_energy_eV_per_atom": -0.337, "energy_above_hull_meV_per_atom": 50, "cohesive_energy_eV_per_atom": 3.66, "band_gap_eV": 0.0, "states_at_fermi_level_per_eV_per_atom": 0.37, "unenhanced_sommerfeld_coefficient_mJ_per_K2_per_mol_of_atoms": 0.88, "density_g_per_cm3": 7.93, "volume_Å3_per_atom": 14.7, "magnetic_order": "none", "dimensions_of_bonding": 3, "is_polar": false, "nearest_neighbours_Å": {"Ni–Zn": 2.67, "Zr–Ni": 2.67, "Zr–Zn": 2.67}, "neighbours": {"Zr": "4 Ni at 2.67 Å and 10 Zn (4 at 2.67 and 6 at 3.09 Å)", "Ni": "4 Zr at 2.67 Å and 10 Zn (4 at 2.67 and 6 at 3.09 Å)", "Zn1": "4 Ni at 2.67 Å, 4 Zn at 2.67 Å and 6 Zr at 3.09 Å", "Zn2": "4 Zr at 2.67 Å, 4 Zn at 2.67 Å and 6 Ni at 3.09 Å"}, "lowest_mixture_of_other_formulas": [{"formula": "Zr2Ni2Zn3", "space_group": "C2/m", "share_of_atoms": 0.438, "formation_energy_eV_per_atom": -0.417, "structure_is_by_analogy": true}, {"formula": "ZrNi2Zn3", "space_group": "P6/mmm", "share_of_atoms": 0.375, "formation_energy_eV_per_atom": -0.357, "structure_is_from": "Alexandria"}, {"formula": "ZrZn2", "space_group": "Fd-3m", "share_of_atoms": 0.188, "formation_energy_eV_per_atom": -0.374, "structure_is_from": "the Materials Project"}], "energy_above_that_mixture_meV_per_atom": 50}, "structure": {"cell": {"a": 6.172}, "sites": [["Zr", "4a", 0, 0, 0], ["Ni", "4c", 0.25, 0.25, 0.25], ["Zn", "4b", 0.5, 0.5, 0.5], ["Zn", "4d", 0.75, 0.75, 0.75]], "relaxed_in": "r²SCAN", "before_relaxation": {"source": "a calculated one from the Open Quantum Materials Database", "space_group": "F-43m", "cell": {"a": 6.235}, "sites": [["Zr", "4a", 0, 0, 0], ["Ni", "4c", 0.25, 0.25, 0.25], ["Zn", "4b", 0.5, 0.5, 0.5], ["Zn", "4d", 0.75, 0.75, 0.75]]}}, "notes_on_the_results": {"notes": ["Another structure of this formula, one from Alexandria in space group Cmcm, lies 26 meV per atom below the crystal. That structure has a formation energy of −0.363 eV per atom and 15.0 Å³ per atom, and is listed with 8 atoms in its primitive cell. On its own mesh of k-points, that structure's gap is zero in r²SCAN.", "No lower state came from starting with parallel or opposed spins."]}, "run_times": {"relaxation_and_ground_state": ["The learned potential PET-OMat, first guess at the structure, which DFT may not use (4 atoms): 6 s on 4 vCPUs (AMD EPYC).", "r²SCAN single point, 7 runs: from 7 s (4 atoms, 6×6×6 k-mesh, spin-polarised) to 21 s (8 atoms, 256 k-points, spin-polarised, light settings) on 4 vCPUs, summing to 70 s.", "r²SCAN relaxation, 2 runs (4 atoms): 9 s (9×9×9 k-mesh, 5 steps) and 21 s (15×15×15 k-mesh, 4 steps) on 4 vCPUs (Intel Xeon).", "r²SCAN single point with band energies (4 atoms, 9×9×9 k-mesh, bands at 132 k-points): 8 s on 4 vCPUs (Intel Xeon).", "Together these used 7.6 vCPU-minutes."]}}